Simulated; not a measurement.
{"formula": "BaIr2Zn2B", "space_group": "P4/mmm", "property": "Mössbauer parameters", "of": {"nucleus": "193Ir"}, "method": {"name": "r²SCAN", "program": "dft", "known_error": "These runs use's own PAW data, which differ from the ground state's."}, "notes": ["Spin–orbit coupling is left out, which can move the gradients at and beside Ir. In our tests it moved some heavy elements' by next to nothing, and Bi's in Bi₂Se₃ by over half."], "values": {"sites": {"Ir": {"isomer_shift_mm_per_s": -0.22, "quadrupole_splitting_mm_per_s": -3.82, "Vzz_1e21_V_per_m2": -23.6, "asymmetry": 0.54, "Vzz_axis": "at right angles to c (towards a neighbouring B)"}}}, "structure": {"cell": {"a": 4.174, "c": 6.075}, "sites": [["Ba", "1a", 0, 0, 0], ["Ir", "2e", 0, 0.5, 0.5], ["Zn", "2h", 0.5, 0.5, 0.2388], ["B", "1b", 0, 0, 0.5]], "relaxed_in": "r²SCAN", "starting_structure": "a calculated one from the Alexandria database"}, "ground_state": {"method": "r²SCAN", "program": "dft", "energy_above_hull_meV_per_atom": 3, "magnetic_order": "none"}, "notes_on_the_results": {"notes": ["The parameters are for atoms at rest. Velocities are for the γ ray of 73 keV. The splitting has the sign of eQVzz, for the ground level's tabulated quadrupole moment Q of +751 mb (Stone, IAEA, INDC(NDS)-0833, 2021).", "By Löwdin's projections in the DFT code, Ir's d orbitals hold 8.13 electrons, and dxy + dx²−y² − (dxz + dyz)/2 − dz² is +0.48, with z along the axis of Vzz. These counts move charge from anions to cations, so they compare only between sites with like neighbours, and to about 0.03 electron. A positive imbalance makes Vzz more positive, but uneven p orbitals, which aren't counted, often outweigh it.", "The isomer shift is against Ir metal, from the density at the nucleus by a straight line that is fitted to the measured shifts of 7 sites. So few sites make the known error itself unsure, and five of them are complex ions, which we calculated in salts of our own choice."]}, "run_times": {"this_property": ["r²SCAN single point with electric field gradients (6 atoms, 3,528 k-points): 16 s on 4 vCPUs (Intel Xeon).", "r²SCAN single point with electric field gradients on a coarser k-mesh as a check (6 atoms, 1,694 k-points): 24 s on 4 vCPUs (Intel Xeon).", "r²SCAN single point (6 atoms, 810 k-points): 12 s on 4 vCPUs (AMD EPYC).", "Together these used 3.5 vCPU-minutes."]}}